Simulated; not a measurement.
{"formula": "Pd8Sb3", "space_group": "R-3c", "property": "plasma frequency and Fermi velocity", "method": {"name": "r²SCAN", "program": "The DFT code and BoltzTraP2 26.3.1", "known_error": "In our tests on 28 metals, its plasma frequencies missed the measured ones by 13% in the median and were mostly too high, most of all in the magnets Fe and FeSn, at 1.7 and 2.6 times the measured."}, "notes": ["BoltzTraP2 interpolated the bands from 1794 irreducible k-points. The sums over the Fermi surface are at 300 K, without spin–orbit coupling. The plasma frequency is Drude's, unscreened. All electrons are taken to have one mean free path λ, which isn't calculated. Correlations that make electrons heavier are left out."], "values": {"plasma_frequency_eV": 2.46, "rms_fermi_velocity_1e5_m_per_s": 3.3, "resistivity_times_mean_free_path_1e-16_ohm_m2": 28.9, "lowest_plasma_frequency_eV": 2.33, "highest_plasma_frequency_eV": 2.52, "resistivity_times_mean_free_path_along_best_axis_1e-16_ohm_m2": 27.9, "resistivity_times_mean_free_path_along_worst_axis_1e-16_ohm_m2": 31.1}, "structure": {"cell": {"a": 7.664, "c": 43.42}, "sites": [["Pd", "12c", 0, 0, 0.0614], ["Pd", "12c", 0, 0, 0.2184], ["Pd", "36f", 0.0025, 0.2595, 0.1145], ["Pd", "36f", 0.0062, 0.3621, 0.8508], ["Sb", "6b", 0, 0, 0], ["Sb", "12c", 0, 0, 0.1574], ["Sb", "18e", 0.3181, 0, 0.25]], "relaxed_in": "r²SCAN", "starting_structure": "a measured one from the Crystallography Open Database"}, "ground_state": {"method": "r²SCAN", "program": "dft", "energy_above_hull_meV_per_atom": 0, "magnetic_order": "none"}, "notes_on_the_results": {"notes": ["The plasma frequency is 2.52 eV in the ab plane and 2.33 along c, with a root mean square of 2.46. On their own k-mesh, these sums have 0.35 states per eV and atom at the Fermi level.", "The resistivity times λ is 27.9 × 10⁻¹⁶ Ω m² in the ab plane and 31.1 along c, with a harmonic mean of 28.9."]}, "run_times": {"this_property": ["r²SCAN single point with band energies, 24 runs (44 atoms, 64 k-points): from 36 s (bands at 42 k-points) to 4.5 min (bands at 256 k-points) on 16 vCPUs, summing to 70 min.", "BoltzTraP2, band interpolation and Boltzmann transport, 6 runs (44 atoms): from 2 s (12 bands, 16 irreducible k-points) to 24 s (13 bands, 1,794 irreducible k-points) on 4 vCPUs (AMD EPYC), summing to 38 s.", "Together these used 19 vCPU-hours."]}}